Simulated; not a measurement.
{"formula": "Ga3BN4", "space_group": "Cm", "property": "surface energy and band edges", "of": {"face": "(0 1 0)", "termination": "Ga3BN4, with Ga3BN4 at 1.52 Å beneath it as cut"}, "method": {"name": "r²SCAN on a slab, with HSE06 for the band edges that are marked so", "program": "dft", "known_error": "In our tests on ten faces, ionisation energies were on average 0.4 eV off in HSE06 and 0.8 in r²SCAN, and up to 1.1 and 1.7 too low (MgO), and seven faces' affinities 0.3 and 0.4 eV off on average, and up to 0.9 and 1.2; the surface energy is untested."}, "notes": ["The band edges are the crystal's own, and leave out the face's states in the gap.", "The cut breaks 11.5 Ga–N (1.87 to 1.95 Å) and 3.8 B–N (1.80 Å) bonds per nm², for the two new faces together.", "The slab is bare and stoichiometric. A learned potential (PET-OMat) chose its cut and starting positions, from which r²SCAN relaxed it, with its middle held. A reconstruction may have been missed.", "The remaining notes are on the crystal's structure and ground state.", "The gap in r²SCAN is typically 20 to 30% too narrow, by our tests."], "caution": "Some of these results are doubtful; see the notes after them.", "structure": {"cell": {"a": 11.122, "b": 3.045, "c": 5.264, "beta": 117}, "sites": [["Ga", "2a", 0, 0, 0], ["Ga", "2a", 0.2404, 0, 0.5795], ["Ga", "2a", 0.4822, 0, 0.4809], ["B", "2a", 0.7351, 0, 0.0501], ["N", "2a", 0.0517, 0, 0.3894], ["N", "2a", 0.2871, 0, 0.256], ["N", "2a", 0.5748, 0, 0.8993], ["N", "2a", 0.8011, 0, 0.8373]], "relaxed_in": "r²SCAN", "starting_structure": "an ordered model of a disordered alloy, made by putting other elements into a structure from the Materials Project or the Crystallography Open Database and relaxing it with the learned potential PET-OMat", "slab": {"atoms": 88, "thickness_A": 16.7, "surface_cell": {"a": 5.26, "b": 9.91, "gamma": 88.8}}}, "values": {"surface_energy_J_per_m2": null, "ionisation_energy_eV": 5.49, "electron_affinity_eV": 2.71, "ionisation_energy_hse06_eV": 5.88, "electron_affinity_hse06_eV": 2.24, "gap_at_face_eV": 2.34, "empty_surface_states_below_conduction_bottom_eV": 0.43, "tensile_surface_stress_averaged_over_directions_N_per_m": -0.4, "outer_atoms_move_out_from_slab_middle_A": {"N": {"least": -0.41, "greatest": 0.28}, "B": -0.5, "Ga": {"least": -0.21, "greatest": -0.07}}}, "ground_state": {"method": "r²SCAN", "program": "dft", "energy_above_hull_meV_per_atom": 271, "magnetic_order": "none"}, "notes_on_the_results": {"notes": ["Relaxed in a learned potential, the crystal would itself distort in this face's cell. That may have lowered the surface energy by up to 0.15 J/m², so it isn't given as a value. The slab's free planes may have distorted too, so its other values are less sure.", "The remaining notes are on the crystal's structure and ground state.", "Another structure of this formula, one from the Materials Project in space group P-43m, lies 45 meV per atom below the crystal."]}, "run_times": {"this_property": ["The learned potential PET-OMat, first guess at the structure, which DFT may not use (8 atoms): 9 s on 4 vCPUs (Intel Xeon).", "The learned potential PET-OMat, screening and relaxations of candidate slabs, 5 runs (at most 128 atoms): from 76 s (1 face) to 8.0 min (14 faces) on 16 vCPUs, summing to 16 min.", "r²SCAN relaxation in a fixed cell, 5 runs (cell with vacuum): from 28 s (56 atoms, 8 k-points, 5 steps) to 72 s (48 atoms, 49 k-points, 6 steps) on 16 vCPUs (AMD EPYC), summing to 3.6 min.", "r²SCAN single point, 16 runs: from 15 s (32 atoms, 16 k-points, cell with vacuum) to 4.7 min (96 atoms, 60 k-points, cell with vacuum) on 16 vCPUs (AMD EPYC), summing to 20 min.", "r²SCAN single point, 7 runs: from 7 s (8 atoms, 160 k-points) to 37 s (56 atoms, 6 k-points, cell with vacuum) on 4 vCPUs (AMD EPYC), summing to 1.7 min.", "r²SCAN single point with band energies (88 atoms, 12 k-points, bands at 22 k-points, cell with vacuum): 1.7 min on 16 vCPUs (AMD EPYC).", "r²SCAN single point with band energies, 2 runs (8 atoms, bands at 1 k-point): 6 s (108 k-points) and 7 s (135 k-points) on 4 vCPUs (AMD EPYC).", "HSE06 single point (8 atoms, 135 k-points): 15 s on 16 vCPUs (Intel Xeon).", "HSE06 single point, 2 runs (cell with vacuum): 8.5 min (32 atoms, 16 k-points) and 10 min (56 atoms, 6 k-points) on 16 vCPUs (AMD EPYC).", "Together these used 16 vCPU-hours.", "These runs were for 6 cuts of its faces together."]}}